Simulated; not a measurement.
{"formula": "Sc2MgTi", "space_group": "P4/mmm", "property": "orbital make-up of the electronic states", "method": {"name": "r²SCAN, with Löwdin's projections of the states", "program": "our DFT code", "known_error": "In our tests on 61 crystals, our DFT code and VASP agreed within 0.05 eV on a centre and 1 point on a share nine times in ten, but another choice of orbitals often changes a share by 10 to 60% of itself, and typically moves a centre by 0.1 eV, or by 0.3 for an early metal's d and 0.7 for a metal's p."}, "notes": ["Our DFT code projects the states on free atoms' orbitals, made orthogonal by Löwdin's method, and our own script averages over energy, so counts and shares are approximate.", "A shell's centre is the mean energy of the middle 80% of its filled states, over all its element's atoms, and its marks are the means around their 10% and 90% points. Its count includes its share of the bonds, so a formally empty shell has one too.", "Energies are from the Fermi level, and states are counted down to −17 eV. A shell may have gaps between its marks, so its centre is a mean and needn't be a level. Weight in a distant band can pull a mark far out, and the centre too.", "Densities of states are of both spins, and are converged to about 5%, except beside narrow peaks and in dips. Those at the Fermi level are averaged over about 0.1 eV, so beside a steep edge they take in its tail.", "The rest of the states lies in shells that aren't named, such as most elements' outer s, or in no orbital, as between the atoms. Most metals' empty p shells aren't projected on, so their neighbours' counts and shares take in part of that weight.", "The d shell of Sc is wide enough to take in part of the neighbours' states, so its weight in the filled states and at the Fermi level can be too high."], "caution": "The crystal's structure or ground state is in some doubt; see the notes after the results.", "structure": {"cell": {"a": 3.258, "c": 8.449}, "sites": [["Sc", "2g", 0, 0, 0.2688], ["Mg", "1c", 0.5, 0.5, 0], ["Ti", "1d", 0.5, 0.5, 0.5]], "relaxed_in": "r²SCAN", "starting_structure": "a calculated one from the Alexandria database"}, "values": {"filled_shells": {"Sc 3d": {"electrons_per_atom": 2.0, "centre_eV": -1.01, "lower_mark_eV": -2.3, "upper_mark_eV": -0.3}, "Ti 3d": {"electrons_per_atom": 2.9, "centre_eV": -0.92, "lower_mark_eV": -1.8, "upper_mark_eV": -0.4}}, "states_at_the_fermi_level_per_eV_per_atom": 0.33, "mean_states_per_eV_per_atom_in_ranges_from_the_fermi_level": {"−1.5 to 0 eV": 1.15, "−0.3 to 0 eV": 0.57, "0 to 0.3 eV": 0.57, "0 to 1.5 eV": 1.19}, "shares_at_the_fermi_level_percent": {"Sc 3d": 59, "Ti 3d": 18, "the rest": 22}, "states_at_the_fermi_level_per_eV_per_atom_of_its_element": {"Sc 3d": 0.39, "Ti 3d": 0.24}}, "ground_state": {"method": "r²SCAN", "program": "our DFT code", "energy_above_hull_meV_per_atom": 15, "magnetic_order": "antiferromagnetic"}, "notes_on_the_results": {"notes": ["Within 1.5 eV of the Fermi level the density of states, per eV and atom and averaged over about 0.1 eV, is highest (2.32) at the upper end of that range. Within 1.5 eV of the Fermi level it is lowest (0.33) at the Fermi level.", "The remaining notes are on the crystal's structure and ground state.", "Only some starts reach its moments, and DFT often gives such a metal moments that the real one lacks, so this one's may not be real."]}, "run_times": {"this_property": ["Our DFT code, r²SCAN single point with density of states (8 atoms, 320 k-points, 1,568-point k-mesh for the density of states, spin-polarised): 20 s on 16 vCPUs (AMD EPYC)."]}}